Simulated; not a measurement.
{"formula": "BaYSn", "space_group": "P4/nmm", "property": "relaxed structure and formation energy", "method": {"name": "r²SCAN", "program": "dft", "known_error": "On alloys and other crystals with few anions or none in our tests, it missed measured formation enthalpies by 0.05 eV per atom and volumes by 1.5% on average. Its competing phases and elements may have used any of our builds. Put on one zero, their energies agreed within 0.13 meV per atom in nine of ten, but about one magnetic run in fifty ended in another state."}, "notes": ["A learned potential took the relaxation's first steps, and DFT finished it. No distortion of lower symmetry was looked for, except any that an order of spins or orbitals brings, so the crystal may be unstable against one.", "The values with spin–orbit coupling rest on a further run, with no atom moved and the spins started along c. All the others leave it out.", "The hull is built from a list of measured and predicted phases of these elements, in the same method. Most of those were relaxed by a learned potential and then loosely by DFT, which in a few left the potential's cell as it was.", "In our tests the cohesive energies of 22 transition metals missed by 0.4 eV per atom on average, and a compound carries its elements' errors in proportion.", "The states at the Fermi level are averaged over about 0.1 eV.", "Our list of phases has no other structure of this formula, so none was compared.", "r²SCAN puts grey tin, the reference for Sn, about 0.1 eV per atom too far below white tin, the metal (against the real difference in Mehl et al., arXiv:2010.07168). So a metal's formation energy can be about 0.1 eV too high for each Sn atom, as our fit to measured intermetallics also finds, with a wide scatter. That changes its energy above the hull only where elemental Sn is a competing phase.", "r²SCAN can give a metal moments that are too large, or that the real one lacks, and can choose the wrong order."], "values": {"formation_energy_eV_per_atom": -0.744, "energy_above_hull_meV_per_atom": 25, "cohesive_energy_eV_per_atom": 3.88, "band_gap_eV": 0.0, "states_at_fermi_level_per_eV_per_atom": 0.11, "unenhanced_sommerfeld_coefficient_mJ_per_K2_per_mol_of_atoms": 0.27, "density_g_per_cm3": 5.06, "volume_Å3_per_atom": 37.75, "magnetic_order": "antiferromagnetic", "kind_of_order_is_decided_in_this_method": true, "net_moment_μB_per_formula_unit": 0.0, "formation_energy_with_spin_orbit_eV_per_atom": -0.746, "band_gap_with_spin_orbit_eV": 0.0, "states_at_fermi_level_with_spin_orbit_per_eV_per_atom": 0.11, "dimensions_of_bonding": 3, "is_polar": false, "nearest_neighbours_Å": {"Y–Sn": 3.22, "Ba–Sn": 3.74}, "neighbours": {"Ba": "5 Sn (4 at 3.74 and 1 at 3.78 Å), 4 Y at 4.03 Å and 4 Ba at 4.43 Å", "Y": "4 Sn at 3.22 Å, 4 Y at 3.56 Å and 4 Ba at 4.03 Å", "Sn": "4 Y at 3.22 Å and 5 Ba (4 at 3.74 and 1 at 3.78 Å)"}, "lowest_mixture_of_other_formulas": [{"formula": "Y5Sn3", "space_group": "P6_3/mcm", "share_of_atoms": 0.533, "formation_energy_eV_per_atom": -0.866, "structure_is_from": "the Materials Project"}, {"formula": "Ba2Sn", "space_group": "Pnma", "share_of_atoms": 0.4, "formation_energy_eV_per_atom": -0.769, "structure_is_from": "the Materials Project"}, {"formula": "Ba", "share_of_atoms": 0.067}], "energy_above_that_mixture_meV_per_atom": 25}, "structure": {"origin_choice": 2, "cell": {"a": 5.035, "c": 8.936}, "sites": [["Ba", "2c", 0.25, 0.25, 0.3525], ["Y", "2a", 0.75, 0.25, 0], ["Sn", "2c", 0.25, 0.25, 0.7755]], "relaxed_in": "r²SCAN", "before_relaxation": {"source": "a calculated one from the Alexandria database", "space_group": "P4/nmm", "origin_choice": 2, "cell": {"a": 5.06, "c": 8.869}, "sites": [["Ba", "2c", 0.25, 0.25, 0.3528], ["Y", "2a", 0.75, 0.25, 0], ["Sn", "2c", 0.25, 0.25, 0.7757]]}}, "notes_on_the_results": {"notes": ["The formation energy is relative to bcc Ba, hcp Y (ferromagnetic in r²SCAN, unlike the real metal; the moments lower that metal by about 40 meV per Y atom) and grey Sn.", "It has no gap, as the valence and conduction bands overlap, by at least 0.25 eV.", "With spin–orbit coupling it has no gap, as the valence and conduction bands overlap by at least 0.24 eV. Without it there is none, as they overlap by at least 0.25 eV. The two overlaps come from different k-points, so a change in them needn't all be the coupling's."]}, "run_times": {"relaxation_and_ground_state": ["The learned potential PET-MAD, first guess at the structure, which DFT may not use (6 atoms): 14 s on 4 vCPUs (AMD EPYC).", "r²SCAN single point, 10 runs: from 7 s (6 atoms, 150 k-points, light settings) to 35 s (12 atoms, 72 k-points, spin-polarised, light settings) on 4 vCPUs (AMD EPYC), summing to 2.5 min.", "r²SCAN single point, 4 runs (spin-polarised, light settings): from 11 s (12 atoms, 72 k-points) to 19 s (24 atoms, 54 k-points) on 16 vCPUs (AMD EPYC), summing to 55 s.", "r²SCAN relaxation, 4 runs (spin-polarised): from 13 s (6 atoms, 192 k-points, 6 steps) to 17 s (6 atoms, 392 k-points, 5 steps) on 16 vCPUs (AMD EPYC), summing to 62 s.", "r²SCAN single point (6 atoms, 150 k-points, spin-polarised, light settings): 44 s on 4 vCPUs (AMD EPYC).", "r²SCAN single point with band energies, 3 runs (12 atoms, 196 k-points, spin-polarised): from 12 s (bands at 9 k-points) to 25 s (bands at 78 k-points) on 16 vCPUs (AMD EPYC), summing to 52 s.", "r²SCAN single point with density of states (12 atoms, 50 k-points, 400-point k-mesh for the density of states, spin-polarised): 16 s on 16 vCPUs (AMD EPYC).", "r²SCAN+SOC single point with density of states (12 atoms, 50 k-points, 400-point k-mesh for the density of states): 60 s on 16 vCPUs (AMD EPYC).", "r²SCAN+SOC single point with band energies (12 atoms, 50 k-points, bands at 11 k-points): 30 s on 16 vCPUs (AMD EPYC).", "Together these used 87 vCPU-minutes."]}}